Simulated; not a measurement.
{"material": "amorphous Si₆₂Ca₃₈ oxynitride with 22% N", "family": "silicate glasses and oxynitrides", "design": {"base": "Si", "second": "Ca", "second_percent": 38, "third": null, "third_percent": 0, "fourth": null, "fourth_percent": 0, "nitrogen": 22}, "nominal_atomic_percent": {"Ca": 15.45, "N": 13.05, "O": 46.29, "Si": 25.21}, "method": "One cell of this glass, which learned potentials quenched from the melt and DFT then relaxed. One cell's values scatter about the glass's. Springs kept the hot anions from pairing. So fast a quench leaves more disorder than a real glass has, and the composition may really crystallise or unmix. VASP then calculated the cells in r²SCAN+rVV10 at one k-point, without spin. A learned potential proposes how the ions follow a strain or a field, and directions in which it slides are pinned. That can leave one cell's modulus a fifth too high. The moduli are Voigt's averages, an upper bound. Neighbours are counted within 1.32 times the cation's usual distance to its three nearest anions, and their means are over the cations. The mean bond length averages each kind of bond's median. The formation energy is from the elements' crystals and molecules, with no correction. The electrons' responses are plain r²SCAN's. The spectrum is of independent electrons on a finer mesh, with the empty bands raised by HSE06's shift. Tauc's line is fitted where α is 30,000 to 200,000 per cm, and no gap is given where it ends well below the cells' lowest transitions. The index is at 633 nm, from ε∞ in a finite field, with that spectrum's dispersion.", "check_against_measurements": {"summary": "Against measurements on dense films and bulk glasses of oxides and oxynitrides, this method's mean error, and its root-mean-square error in a change, were: density 1% low and 5% (45 cases); Young's modulus 18% low and 21% (29 cases); index 1% high and 3% (34 cases); dielectric constant κ 3% low and 37% (76 cases); Tauc gap 13% low and 23% (31 cases, and 1 with no value). Over amorphous materials of all sorts, they were 1% high and 2% for 50 bond lengths, and 1% high and 13% for 53 coordination numbers. No formation energy or thermal conductivity was compared.", "properties": {"density": {"bar": "met", "least_change_taken_as_resolved": "12%"}, "Young's modulus": {"bar": "missed, with an error in a change of 21% (23% among films), against a bar of 11% and 64% for predicting no change", "least_change_taken_as_resolved": "26%"}, "refractive index": {"bar": "missed, with an error in a change of 4.1% among films, against a bar of 3.5% and 19% for predicting no change", "least_change_taken_as_resolved": "7%"}, "dielectric constant κ": {"bar": "missed, with an error in a change of 37% (45% among films), against a bar of 15% and 90% for predicting no change", "least_change_taken_as_resolved": "45%"}, "Tauc gap": {"bar": "missed, with an error in a change of 23%, against a bar of 9% and 39% for predicting no change", "least_change_taken_as_resolved": "26%"}, "mean bond length": {"bar": "missed, with an error in a change of 2.7% among films, against a bar of 2% and 22% for predicting no change", "least_change_taken_as_resolved": "4%"}, "mean coordination number": {"bar": "missed, with an error in a change of 13% (15% among films), against a bar of 10% and 69% for predicting no change", "least_change_taken_as_resolved": "17%"}}}, "atoms_in_the_cell": {"Ca": 16, "N": 14, "O": 47, "Si": 26}, "density_g_per_cm3": 2.773, "youngs_modulus_gpa": 102.667, "mean_coordination": 4.786, "mean_bond_length_angstrom": 2.02, "formation_energy_ev_per_atom": -2.681, "bulk_modulus_gpa": 76.664, "shear_modulus_gpa": 40.205, "failures": [], "structure_from_the_learned_potential": {"cubic_cell_side_angstrom": 11.171, "positions_angstrom": {"Ca": [[5.375, 6.199, 3.806], [4.784, 1.264, 7.209], [8.981, 5.576, 3.983], [5.807, 9.265, 2.695], [8.115, 10.655, 0.662], [0.071, 6.031, 1.321], [7.44, 7.379, 6.357], [2.547, 9.828, 8.449], [10.768, 5.409, 8.029], [3.652, 4.443, 1.622], [4.477, 6.705, 9.468], [2.227, 7.646, 4.019], [5.53, 1.553, 3.511], [10.763, 2.273, 5.716], [6.288, 4.194, 6.606], [9.303, 8.19, 9.683]], "N": [[6.059, 0.305, 8.871], [7.516, 9.148, 8.031], [0.862, 0.738, 9.084], [3.284, 9.085, 2.424], [1.571, 7.652, 0.666], [3.245, 8.113, 6.617], [9.801, 10.365, 3.992], [3.367, 10.685, 11.117], [0.997, 0.475, 4.947], [8.168, 2.904, 7.062], [8.74, 1.81, 4.501], [3.865, 0.708, 2.161], [1.01, 10.773, 2.247], [5.331, 1.96, 10.996]], "O": [[9.016, 6.026, 1.696], [5.992, 3.056, 8.927], [8.513, 4.366, 9.36], [0.962, 3.41, 10.045], [8.261, 0.258, 6.648], [7.045, 5.551, 5.092], [4.558, 4.729, 10.707], [1.489, 4.308, 1.267], [3.431, 1.669, 4.835], [8.839, 6.563, 8.159], [7.599, 6.529, 10.581], [7.299, 11.136, 2.94], [1.422, 3.198, 7.577], [3.11, 5.429, 7.85], [9.125, 7.663, 4.769], [0.57, 5.983, 3.643], [0.403, 1.933, 0.947], [2.426, 7.656, 9.228], [6.356, 5.837, 8.291], [0.494, 9.244, 9.645], [6.239, 1.826, 5.636], [9.58, 0.818, 2.061], [2.784, 0.412, 7.039], [3.517, 10.244, 4.949], [3.55, 2.988, 8.943], [10.464, 10.924, 0.017], [1.785, 3.813, 4.775], [4.294, 8.023, 0.209], [2.929, 2.387, 0.282], [9.846, 9.328, 6.593], [10.316, 2.764, 8.407], [3.878, 3.468, 6.428], [4.408, 3.735, 3.695], [3.517, 6.514, 2.286], [8.111, 1.851, 9.794], [5.45, 8.354, 4.857], [0.456, 8.942, 4.535], [6.654, 7.187, 2.018], [8.618, 8.497, 0.651], [5.17, 10.025, 6.912], [1.27, 6.124, 6.242], [9.581, 10.536, 8.872], [3.592, 5.875, 5.211], [10.554, 4.539, 5.554], [11.112, 6.708, 9.923], [6.003, 10.044, 0.502], [4.98, 9.131, 9.31]], "Si": [[3.977, 1.083, 0.521], [0.661, 2.338, 8.852], [8.765, 0.469, 3.497], [1.181, 7.739, 10.218], [1.421, 3.013, 0.377], [0.378, 10.529, 3.888], [2.793, 10.571, 1.85], [7.943, 7.056, 1.042], [7.843, 1.706, 5.933], [8.749, 10.159, 7.49], [8.687, 2.916, 8.621], [2.928, 3.812, 7.718], [2.572, 0.363, 5.452], [7.748, 5.801, 9.113], [3.344, 3.316, 4.825], [0.758, 5.13, 4.973], [9.989, 8.973, 4.983], [4.695, 9.561, 10.909], [6.483, 1.618, 9.696], [3.092, 7.785, 1.347], [4.756, 3.319, 10.031], [11.025, 0.499, 1.362], [6.069, 9.931, 8.306], [4.361, 9.089, 5.811], [11.018, 10.759, 9.648], [2.901, 6.491, 6.522]]}}, "structure_relaxed_by_dft": {"cubic_cell_side_angstrom": 11.158, "positions_angstrom": {"Ca": [[5.382, 6.199, 3.799], [4.778, 1.271, 7.19], [8.971, 5.544, 3.982], [5.783, 9.255, 2.692], [8.103, 10.63, 0.671], [0.058, 6.039, 1.329], [7.444, 7.358, 6.356], [2.557, 9.826, 8.45], [10.746, 5.38, 8.03], [3.638, 4.447, 1.628], [4.481, 6.699, 9.465], [2.232, 7.628, 4.023], [5.516, 1.551, 3.508], [10.738, 2.271, 5.726], [6.271, 4.188, 6.591], [9.304, 8.176, 9.662]], "N": [[6.047, 0.307, 8.855], [7.514, 9.131, 8.031], [0.894, 0.725, 9.074], [3.274, 9.075, 2.423], [1.568, 7.639, 0.664], [3.237, 8.124, 6.611], [9.789, 10.344, 3.982], [3.363, 10.678, 11.093], [0.988, 0.479, 4.942], [8.159, 2.893, 7.053], [8.735, 1.811, 4.491], [3.854, 0.709, 2.163], [1.002, 10.757, 2.239], [5.327, 1.957, 10.99]], "O": [[8.99, 6.001, 1.703], [5.975, 3.051, 8.911], [8.512, 4.359, 9.343], [0.962, 3.415, 10.022], [8.244, 0.244, 6.616], [7.042, 5.548, 5.089], [4.56, 4.734, 10.704], [1.475, 4.31, 1.272], [3.424, 1.685, 4.822], [8.832, 6.553, 8.143], [7.585, 6.523, 10.568], [7.284, 11.111, 2.941], [1.421, 3.189, 7.558], [3.105, 5.427, 7.858], [9.108, 7.644, 4.752], [0.563, 5.984, 3.646], [0.398, 1.928, 0.926], [2.433, 7.649, 9.213], [6.346, 5.831, 8.272], [0.489, 9.225, 9.631], [6.227, 1.821, 5.618], [9.564, 0.81, 2.058], [2.792, 0.412, 7.027], [3.523, 10.25, 4.928], [3.532, 2.984, 8.95], [10.442, 10.907, 0.008], [1.792, 3.825, 4.78], [4.282, 8.013, 0.209], [2.93, 2.396, 0.283], [9.832, 9.304, 6.578], [10.307, 2.74, 8.4], [3.883, 3.467, 6.431], [4.42, 3.748, 3.693], [3.513, 6.508, 2.298], [8.104, 1.847, 9.794], [5.437, 8.347, 4.843], [0.463, 8.93, 4.533], [6.639, 7.195, 2.013], [8.626, 8.477, 0.647], [5.179, 10.023, 6.894], [1.277, 6.128, 6.238], [9.581, 10.536, 8.841], [3.615, 5.866, 5.233], [10.539, 4.537, 5.569], [11.096, 6.695, 9.901], [5.992, 10.037, 0.499], [4.984, 9.106, 9.295]], "Si": [[3.972, 1.083, 0.525], [0.667, 2.326, 8.837], [8.752, 0.466, 3.495], [1.182, 7.724, 10.202], [1.415, 3.017, 0.372], [0.378, 10.52, 3.88], [2.782, 10.559, 1.854], [7.93, 7.043, 1.041], [7.832, 1.701, 5.92], [8.738, 10.144, 7.472], [8.679, 2.901, 8.612], [2.926, 3.81, 7.717], [2.568, 0.375, 5.438], [7.739, 5.792, 9.101], [3.353, 3.331, 4.828], [0.757, 5.131, 4.979], [9.979, 8.952, 4.965], [4.683, 9.549, 10.889], [6.473, 1.616, 9.687], [3.084, 7.776, 1.35], [4.745, 3.316, 10.032], [11.006, 0.496, 1.353], [6.066, 9.919, 8.296], [4.354, 9.095, 5.801], [11.012, 10.746, 9.631], [2.906, 6.496, 6.533]]}}, "run_times": ["melt and quench on the learned potential PET-MAD-S 1.6 (with VASP's single points, to correct its pressure), 6 runs (96 to 106 atoms): 5,236 to 7,865 s each on 4 vCPUs (AMD EPYC).", "r²SCAN+rVV10 relaxation in VASP, 6 runs (96 to 106 atoms): 223 to 555 s each on 16 vCPUs (AMD EPYC, Intel Xeon).", "r²SCAN response to a field in VASP, 4 runs (96 to 106 atoms): 896 to 1,855 s each on 16 vCPUs (AMD EPYC).", "r²SCAN+rVV10 force constants in VASP, 4 runs (96 to 106 atoms): 468 to 879 s each on 16 vCPUs (AMD EPYC, Intel Xeon).", "r²SCAN+rVV10 elastic constants in VASP, 6 runs (96 to 106 atoms): 672 to 1,406 s each on 16 vCPUs (AMD EPYC, Intel Xeon).", "HSE06 levels in VASP, 4 runs (96 to 106 atoms): 94 to 235 s each on 16 vCPUs (AMD EPYC).", "r²SCAN optical spectrum in VASP, 4 runs (96 to 106 atoms): 429 to 978 s each on 16 vCPUs (AMD EPYC, Intel Xeon).", "r²SCAN response to a field in VASP (again, by damped steps, as the Born charges had missed their sum rule) (96 atoms): 2,996 s on 16 vCPUs (AMD EPYC)."]}